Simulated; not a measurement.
{"formula": "CaTiO(PO4)", "space_group": "C2/c", "property": "altermagnetism and spin splitting", "method": {"name": "r²SCAN+U (U = 1.4 eV on Ti)", "program": "dft", "known_error": "Its classing of a given order agreed with a second analysis for all 137 antiferromagnets in our tests, so it is as sure as the calculated order and structure."}, "notes": ["These values belong to the calculated collinear order, which may well not be the real one, and another order would have others.", "The remaining notes are on the crystal's structure and ground state.", "r²SCAN+U can choose the wrong magnetic order, or give one to a crystal that really has none.", "A U can give moments to a compound with one d electron that really has none, as it does the metal SrVO₃, and VO₂, whose ions really pair."], "caution": "The crystal's structure or ground state is in some doubt; see the notes after the results.", "structure": {"cell": {"a": 6.624, "b": 8.836, "c": 6.95, "beta": 112.17}, "sites": [["Ca", "4e", 0, 0.3327, 0.25], ["Ti", "4a", 0, 0, 0], ["P", "4e", 0, 0.678, 0.25], ["O", "4e", 0, 0.0814, 0.25], ["O", "8f", 0.1108, 0.2215, 0.6357], ["O", "8f", 0.1644, 0.4269, 0.9115]], "relaxed_in": "r²SCAN+U (U = 1.4 eV on Ti)", "starting_structure": "a calculated one from the Alexandria database"}, "values": {"is_altermagnet": false, "largest_spin_moment_within_a_sphere_μB": 0.67, "best_other_order_less_best_altermagnet_meV_per_magnetic_atom": -0.6}, "ground_state": {"method": "r²SCAN+U", "program": "dft", "energy_above_hull_meV_per_atom": 2, "magnetic_order": "antiferromagnetic", "kind_of_order_is_decided_in_this_method": false}, "notes_on_the_results": {"notes": ["In the calculated order, spins are parallel out to 3.47 Å, and opposed in all of the Ti–Ti pairs at 5.52 Å and in all at 5.82 Å. The real crystal's pattern can be another.", "It isn't an altermagnet, since a translation takes one spin's atoms to the other's, which makes the two spins' bands the same at every k-point. Of the orders that were searched, the best altermagnet lies 0.6 meV per Ti higher. That compares the best order of each sort on the structure and k-points of the search's rougher runs, and so leaves out what each gains by relaxing.", "The remaining notes are on the crystal's structure and ground state.", "The magnetic order is undecided, since the lowest states are too close to rank with confidence.", "The gap depends on the order: in r²SCAN+U and on the same k-points, another state, with a net moment of 1.0 μB per formula unit, has a gap that is 0.15 eV narrower."]}}